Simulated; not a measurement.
{"what": "Modifying a surface, as before an etch: added HF, on AlN(0001), with three F for every four top Al atoms", "coverage": "2 HF molecules in the cell, which is 2.0 per nm², or 1/6 for each (1×1) cell of the unreconstructed face", "series": "The coverage changes, through 1, 2, 4, 6 and 8 in the cell.", "method": "Plane-wave PAW DFT in our DFT code, with a smooth cutoff centred on 570 eV, a Γ-centred 2×2 mesh, a dipole correction, and Gaussian smearing of 0.02 eV, extrapolated to zero. Slabs and gases were relaxed in r²SCAN+rVV10. RPBE, rev-vdW-DF2 and HSE06 are single points on the r²SCAN+rVV10 structures and lattice, and of those only rev-vdW-DF2 has dispersion. The cell keeps the untreated lattice, so a modified layer can be strained. Energies have no zero-point, thermal or spin–orbit terms, and none is a barrier. Each slab's energy had a search for lower electronic states, spin-polarised ones included (a lighter one in HSE06). Each gas is the lowest of a few shapes, in each functional's own lowest spin, which needn't be the measured ground state.", "starting_surface": "Al₄₈F₉H₉N₄₈, over 100.1 Å². The slab was cut from the bulk crystal, with 4 bilayers, and H on three in four of the back's N atoms, which fills its bands. The lowest 2 bilayers and those H are held. The top's arrangement is the lowest in DFT of several that annealing with the learned potential PET-MAD-S proposed. The slab is undoped, so the field of the crystal's spontaneous polarisation isn't screened by carriers. Its lowest empty level lies at its back, which narrows its gap and can take an adsorbate's electron. In the pattern that was calculated for this cell, two F in three lean into uneven bridges.", "search": "Basin hopping with short anneals, on the learned potentials PET-MAD-XS and PET-MAD-S (1.6), which have no spin, tried 3,780 structures, with the added atoms on the surface, in its bonds and beneath it. From the lowest, 400 more were tried on another learned potential. The lowest structures on like materials were also tried here, first on a learned potential. The surface's own atoms could move, but none was added or lost. A structure didn't count if a molecule had come off (but for a hydride that hydrogen bonds hold), if two like added atoms had bonded, if one lay among the held atoms, or if it stood over 6 Å above the starting top. DFT calculated 20 of them and relaxed 15, with PET-MAD-S choosing the optimiser's steps. The lowest in this cell needn't be the real surface's form, nor one that it can reach.", "known_errors": "This surface's values haven't been checked against measurements. On elemental metals, r²SCAN+rVV10 overbound 14 measured adatoms by a mean 12% of their bonds (0.41 eV), and RPBE erred by 5%. Against nine measured enthalpies of reactions among main-group gases, the bare electronic energies were off by a mean 2% (0.16 eV) in r²SCAN+rVV10, 8% in RPBE, 5% in rev-vdW-DF2 and 2% in HSE06. Against four of tungsten's fluorides, which also lack spin–orbit coupling, r²SCAN+rVV10 overbound by a mean 7% (0.9 eV). Removal energies haven't been checked against measurements, and aren't etch rates. They can jump by several eV between coverages, with how well the hole heals. Of about 1,600 whose remaining atoms another calculation also reached, a fifth were over 10% lower with the rest in its lowest known form. RPBE's removal energies can be far below the others'. In one test each on Si, TiN and HfO₂, relaxing the slabs in RPBE at its own volume raised them by 1, 5 and 19% (up to 0.65 eV), which closed under a fifth of that difference. A second search, twice as hard and from another seed, ended over 0.05 eV a cell above or below the first in 3 of 78 plain overlayers, and in 33 of 76 rebuilt layers. Those 33 differed by a median 3% of the mean reaction energy (0.04 eV), and four by over 10%. On the same structures and one k-point, VASP differed from our DFT code by a mean 0.7% in both 173 reaction energies (0.01 eV) and 100 removal energies (0.03 eV). Lower structures can still have been missed. A rebuilt layer's shift of levels depends on the structure that its search ended in, which all the methods share. In 76 such layers a second search moved it by a mean 22% (0.24 eV) in r²SCAN+rVV10, and by up to 2 eV, with a change of sign. It moved 78 plain overlayers' shifts by a mean 4%, and seven of those by 0.05 to 0.5 eV.", "lowest_structure_in_r²SCAN+rVV10": "Back bonds broken in the cell: 4 (2 of them to the starting surface's bridging OH, NHₓ or F). Added atoms that lie beneath a neighbour, other than H on N, O or a halogen: 1. Still whole: 0 of the 2 HF. New bonds among the surface's own atoms: 1 Al–F.", "reaction_energies_eV (negative is downhill)": [{"reaction": "HF(g) → HF(surface, split or whole)", "mean_from_the_starting_surface": {"r²SCAN+rVV10": -2.16, "RPBE": -1.41, "rev-vdW-DF2": -1.85, "HSE06": -1.83}, "methods_on_its_sign": "they agree", "mean_from_1_to_2_in_the_cell": {"r²SCAN+rVV10": -2.53, "RPBE": -1.72, "rev-vdW-DF2": -2.19, "HSE06": -2.14}}], "taking_off_an_atom": {"about": "The energy to take one atom of the surface into the gas, alone or with ligands from within 5 Å. PET-MAD-S ranked up to 12 unlike atoms that have enough within that reach, mostly with only their own and the nearest others, and DFT relaxed what the easiest of those left behind. That had no further search, so each value is an upper bound on its reaction's energy in this cell. A lone atom was taken from a modified site. Bonds and moves are net changes, since a like atom can drop into the hole. Only these products were tried.", "from_this_surface": [{"leaves_as": "AlF₃(g)", "its_unpaired_electrons_in_r²SCAN+rVV10": 0, "energy_eV": {"r²SCAN+rVV10": 5.37, "RPBE": 3.55, "rev-vdW-DF2": 4.75, "HSE06": 4.51}, "methods_on_the_sign": "they agree", "bonds_cut": {"Al–N": 3, "Al–F": 3}, "net_bonds_gained_by_the_rest": {"Al–N": 1}, "its_ligands": "It had 1 of its 3 ligands, and took 2 from other atoms.", "atoms_tried": 12, "largest_move_of_the_rest_Å": 1.35}]}, "the_modified_layer": {"about": "All in r²SCAN+rVV10, as means over each group. For the surface's own atoms, two numbers are the values before and after the modification. Bonds are judged by distance. A back bond joins two of the starting surface's atoms, other than H and terminal groups, and counts as broken once it's 25% longer or another atom has gone into it. ICOHP (more negative for a stronger covalent bond, and not a bond energy) and the bond order ICOBI come from our DFT code's own, still provisional projection, and compare only between bonds of the same elements. Bader's charges are left out where their basins are in doubt. Löwdin's depend on the projection, and show only trends. The starting surface already has atoms like the added ones, so which count as added, here and in the structure, goes only by matching their places, and differs from the net change. That also counts any contact that has only slipped across our limit for a bond, with hardly a move.", "added_atoms": [{"atoms": "1 F, bonded to 1 Al", "height_over_those_Å": 1.18, "Bader_charge_e": -0.88, "Löwdin_charge_e": -0.51, "F–Al": {"length_Å": 1.655, "ICOHP_eV": -7.54, "ICOBI": 0.59}}, {"atoms": "1 F, bonded to 2 Al, with at least one of those over 0.6 Å above it", "height_over_those_Å": 0.34, "Bader_charge_e": -0.95, "Löwdin_charge_e": -0.45, "F–Al": {"length_Å": 1.988, "range_Å": [1.77, 2.21], "ICOHP_eV": -3.94, "ICOBI": 0.29}}, {"atoms": "2 H, bonded to 1 N", "height_over_those_Å": 0.63, "Bader_charge_e": 0.44, "Löwdin_charge_e": 0.35, "H–N": {"length_Å": 1.023, "ICOHP_eV": -8.87, "ICOBI": 0.83}}], "net_change_in_the_count_of_F_atoms, by_their_bonds_to_atoms_other_than_H": {"F with 1": 2}, "lowest_and_highest_added_atom_over_the_starting_top_Å": [-2.6, 0.29], "mean_distance_to_the_nearest_like_added_atom_Å": {"F": 2.78, "H": 1.61}, "the_surface's_atoms": [{"atoms": "3 Al, bonded to 1 F of the added atoms", "rise_Å": 0.14, "Bader_charge_e": [2.52, 2.54], "change_of_Löwdin_charge_e": 0.07, "back_bonds_an_atom": {"before": 4.3, "kept": 3.3, "broken": 1.0}, "kept_back_bonds": {"to": "F, N", "length_Å": [1.911, 1.871], "ICOHP_eV": [-5.26, -5.57], "ICOBI": [0.549, 0.575]}}, {"atoms": "1 lifted N, bonded to 2 H of the added atoms", "rise_Å": 1.85, "Bader_charge_e": [-2.46, -1.66], "change_of_Löwdin_charge_e": 0.18, "back_bonds_an_atom": {"before": 4.0, "kept": 2.0, "broken": 2.0}, "kept_back_bonds": {"to": "Al", "length_Å": [1.921, 1.98], "ICOHP_eV": [-5.59, -5.06], "ICOBI": [0.623, 0.565]}}], "broken_back_bonds_in_the_cell": 4}, "levels_eV": {"about": "The edges are the highest filled and lowest empty levels on the mesh, from the vacuum over the top face. The whole slab's are often states of its untreated back, so the upper half's take only levels with a third or more of their weight above about the starting slab's middle, and can jump by 1 eV or more as a level crosses that share. They are a thin slab's, which may be surface states, and aren't the bulk's ionisation energy or electron affinity.", "edges": {"r²SCAN+rVV10": {"before": {"whole_slab": [-8.36, -4.85], "upper_half": [-8.36, -3.7]}, "after": {"whole_slab": [-8.44, -4.97], "upper_half": [-8.44, -3.38]}}, "HSE06": {"before": {"whole_slab": [-9.02, -5.02], "upper_half": [-9.02, -3.43]}, "after": {"whole_slab": [-9.11, -5.15], "upper_half": [-9.11, -3.32]}}}, "rise_of_the_vacuum_level_over_the_held_atoms'_potential": {"r²SCAN+rVV10": 0.12, "RPBE": 0.1, "rev-vdW-DF2": 0.08, "HSE06": 0.13}}, "other_structures": {"others_that_r²SCAN+rVV10_relaxed_to_within_0.01_to_0.2_eV_a_cell": 3, "some_with_other_sites_or_bonds (which needn't be the next lowest)": [{"r²SCAN+rVV10_energy_above_this_one_eV_a_cell": 0.16, "added_atoms": "2 H bonded to 1 N; 1 F bonded to 2 Al; 1 F bonded to 2 Al, with at least one of those over 0.6 Å above it. Broken bonds of the surface's own: 4."}]}, "structure": {"about": "Relaxed in r²SCAN+rVV10, in Cartesian Å, and without its 57 deepest atoms.", "cell": [[10.752, 0.0, 0.0], [-5.376, 9.311, 0.0], [0.0, 0.0, 30.0]], "added": ["H -0.15 3.24 13.09", "H 0.69 1.87 13.01", "F 1.71 0.51 12.62", "F 0.82 1.55 10.21"], "others": ["F 4.51 1.52 12.83", "F 4.84 4.68 12.80", "F 4.70 7.93 12.77", "F 1.73 8.87 12.70", "F 2.13 4.88 12.47", "F -2.91 7.27 12.44", "N 0.27 2.59 12.43", "F 8.16 2.09 12.38", "F 0.00 6.54 12.27", "F -2.26 4.75 12.25", "Al -3.30 8.73 11.44", "Al 1.73 3.45 11.39", "Al 9.65 1.73 11.29", "Al 4.49 4.67 11.18", "Al 4.46 1.53 11.17", "Al 1.71 6.18 11.15", "Al 4.51 7.79 11.12", "Al -3.45 6.11 11.10", "Al 1.82 9.31 11.09", "Al 7.27 3.05 11.05", "Al -0.71 7.61 10.96", "Al -1.03 4.72 10.89", "N 3.46 3.10 10.61", "N -1.70 9.19 10.57", "N 3.56 6.22 10.55", "N 9.04 0.10 10.54", "N 6.31 4.60 10.52", "N 6.25 1.56 10.50", "N 6.29 7.66 10.47", "N 0.78 4.69 10.39", "N 1.02 7.77 10.35", "N -1.77 3.13 10.29", "N -1.79 6.26 10.26", "Al 3.55 3.10 8.67", "Al -1.78 9.29 8.64", "Al 3.58 6.21 8.64", "Al 8.98 0.02 8.62", "Al 6.27 4.64 8.61", "Al 6.27 7.74 8.61", "Al 6.26 1.55 8.60", "Al 0.88 4.66 8.54", "Al 0.94 7.77 8.52", "Al -1.79 3.10 8.47", "Al -1.80 6.23 8.45", "Al 0.90 1.54 8.44", "N 4.45 1.55 8.01", "N 4.47 4.65 8.01", "N 4.47 7.77 7.99", "N -3.57 9.30 7.98", "N 1.78 3.10 7.96", "N 7.19 0.03 7.95", "N 7.15 3.10 7.94", "N 1.81 6.20 7.94", "N 7.14 6.19 7.93", "N -0.87 7.78 7.93", "N -0.88 1.54 7.92", "N -0.90 4.66 7.90"]}, "beyond_DFT": {"method": "The RPA is exact exchange and the random-phase approximation's correlation on PBEsol's orbitals, in our DFT code, as single points without spin on the r²SCAN+rVV10 structures, and rSE adds renormalised single excitations. The slabs have one shifted k-point, or 2×2 where that needed a large correction, and 10 Å or more of vacuum, and the response a cutoff of 200 eV, with our DFT code's own corrections for the mesh and that cutoff. A 2×2 mesh moved three such energies by at most 2%, and six with large corrections by 1 to 22% (about 0.02 eV at most). 400 eV moved three on Si(100) by about 1%. These values haven't been checked against measurements.", "k_mesh": "1×1", "reaction": "HF(g) → HF(surface, split or whole)", "mean_from_the_starting_surface_eV": {"RPA": -1.94, "RPA+rSE": -2.06}}, "run_times": ["r²SCAN+rVV10 relaxation of the starting surface in our DFT code, with other functionals' single points (114 atoms): 636 s on 16 vCPUs (Intel Xeon).", "r²SCAN+rVV10 relaxations of a gas in our DFT code, with other functionals' single points, 2 runs (2 to 4 atoms): 85 to 1,851 s each on 8 vCPUs (AMD EPYC).", "r²SCAN+rVV10 relaxations with the treatment undone, in our DFT code (114 atoms): 113 s on 16 vCPUs (Intel Xeon 6975P-C).", "HSE06 single points in our DFT code, from r²SCAN+rVV10's states, 2 runs (114 to 118 atoms): 40 to 41 s each on one H100.", "basin hopping on the learned potentials PET-MAD-XS and PET-MAD-S (1.6), 2 runs (118 atoms): 1,154 to 1,292 s each on 16 vCPUs (AMD EPYC, Intel Xeon).", "random changes to structures, with no calculation, 2 runs: 9 s each on 4 vCPUs (AMD EPYC).", "relaxations with a learned potential, and not DFT, 3 runs (118 atoms): 2 to 23 s each on one shared H100.", "r²SCAN+rVV10 relaxations of a coverage's candidates in our DFT code, with other functionals' single points (118 atoms): 2,743 s on 16 vCPUs (AMD EPYC 9755).", "r²SCAN+rVV10 relaxations of the surfaces that products leave behind, in our DFT code, with other functionals' single points (114 atoms): 656 s on 16 vCPUs (Intel Xeon).", "the RPA on PBEsol's orbitals, in our DFT code, 2 runs (114 to 118 atoms): 37 to 38 s each on one H100.", "the RPA on PBEsol's orbitals, in our DFT code (2 atoms): 10 s on one H200."]}